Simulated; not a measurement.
{"series": "A metal's adatom takes a ligand from the terrace and desorbs (the metal and its face: Ti on Ti(0001); the element that it takes: Br; the atoms of that element that it already has: 1; its other ligands, which are O atoms: 0)", "what_changes": "the atoms of that element on the cell's terrace", "about": "These values are gathered from the members' own records, and the series may have further members that aren't given here. A pair of members is compared in the methods that have both. The methods disagree on it if two put it in opposite orders, each by more than any stated margin, and it's otherwise too close to tell if one is within that margin. Signs are counted likewise. A percentage is null where the mean size is within the margin. Agreement between methods doesn't show that they're right.", "quantities": [{"quantity": "the reaction energy of the ligand's uptake, to the lowest adsorbed product found, in eV", "methods_and_checks": ["Plane-wave PAW DFT on slabs in the DFT code, with no zero-point terms. A learned potential proposed the structures, r²SCAN+rVV10 converged them, and any other method is a single point on those. This sort of step hasn't been checked against measurements. In a related check of 14 measured bonds of H, O, Cl and I atoms to metals, r²SCAN+rVV10 overbound by a mean 12% (28% in the four with a halogen), where RPBE erred by 5%. The methods' agreement is therefore also counted without them."], "members": [{"member": "1", "note": "Its own record lists a doubt.", "r²SCAN+rVV10": 0.07, "rev-vdW-DF2": -0.02, "RPBE": -0.05}, {"member": "4", "note": "Its own record lists a doubt. It counts from a form of the surface 0.19 eV below the prepared one. One of its adsorbed product's ligands still sits in a hollow of the terrace.", "r²SCAN+rVV10": 0.02, "rev-vdW-DF2": -0.14, "RPBE": -0.1}], "agreement": {"margin": 0.03, "rev-vdW-DF2 against r²SCAN+rVV10": {"on_each_member's_sign": {"agree": 0, "disagree": 0, "too_close_to_tell": 2}, "on_each_pair's_order": {"agree": 1, "disagree": 0}, "mean_difference": -0.125, "mean_absolute_difference_as_percent_of_the_mean_size": 277.8, "mean_absolute_difference_in_changes_between_members_as_percent_of_their_mean_size": 140.0}, "RPBE against r²SCAN+rVV10": {"on_each_member's_sign": {"agree": 0, "disagree": 1, "too_close_to_tell": 1}, "on_each_pair's_order": {"agree": 1, "disagree": 0}, "mean_difference": -0.12, "mean_absolute_difference_as_percent_of_the_mean_size": 266.7, "mean_absolute_difference_in_changes_between_members_as_percent_of_their_mean_size": 0.0}}}, {"quantity": "the desorption energy of the lowest adsorbed product found, in eV", "methods_and_checks": ["Plane-wave PAW DFT on slabs in the DFT code, with no zero-point terms. A learned potential proposed the structures, r²SCAN+rVV10 converged them, and any other method is a single point on those. This sort of step hasn't been checked against measurements. In a related check of 14 measured bonds of H, O, Cl and I atoms to metals, r²SCAN+rVV10 overbound by a mean 12% (28% in the four with a halogen), where RPBE erred by 5%. The methods' agreement is therefore also counted without them."], "members": [{"member": "1", "note": "Its own record lists a doubt.", "r²SCAN+rVV10": 4.71, "rev-vdW-DF2": 5.06, "RPBE": 3.76}, {"member": "4", "note": "Its own record lists a doubt. One of its adsorbed product's ligands still sits in a hollow of the terrace.", "r²SCAN+rVV10": 4.92, "rev-vdW-DF2": 5.41, "RPBE": 3.85}], "agreement": {"margin": 0.03, "all methods but RPBE": {"on_each_member's_sign": {"agree": 2, "disagree": 0}, "on_each_pair's_order": {"agree": 1, "disagree": 0}}, "all methods": {"on_each_member's_sign": {"agree": 2, "disagree": 0}, "on_each_pair's_order": {"agree": 1, "disagree": 0}}, "rev-vdW-DF2 against r²SCAN+rVV10": {"on_each_member's_sign": {"agree": 2, "disagree": 0}, "on_each_pair's_order": {"agree": 1, "disagree": 0}, "mean_difference": 0.42, "mean_absolute_difference_as_percent_of_the_mean_size": 8.7, "mean_absolute_difference_in_changes_between_members_as_percent_of_their_mean_size": 66.7}, "RPBE against r²SCAN+rVV10": {"on_each_member's_sign": {"agree": 2, "disagree": 0}, "on_each_pair's_order": {"agree": 1, "disagree": 0}, "mean_difference": -1.01, "mean_absolute_difference_as_percent_of_the_mean_size": 21.0, "mean_absolute_difference_in_changes_between_members_as_percent_of_their_mean_size": 57.1}}}, {"quantity": "the reaction energy, to the product in the gas, in eV", "methods_and_checks": ["Plane-wave PAW DFT on slabs in the DFT code, with no zero-point terms. A learned potential proposed the structures, r²SCAN+rVV10 converged them, and any other method is a single point on those. This sort of step hasn't been checked against measurements. In a related check of 14 measured bonds of H, O, Cl and I atoms to metals, r²SCAN+rVV10 overbound by a mean 12% (28% in the four with a halogen), where RPBE erred by 5%. The methods' agreement is therefore also counted without them."], "members": [{"member": "1", "note": "Its own record lists a doubt.", "r²SCAN+rVV10": 4.78, "rev-vdW-DF2": 5.04, "RPBE": 3.7}, {"member": "4", "note": "Its own record lists a doubt. It counts from a form of the surface 0.19 eV below the prepared one. One of its adsorbed product's ligands still sits in a hollow of the terrace.", "r²SCAN+rVV10": 4.93, "rev-vdW-DF2": 5.27, "RPBE": 3.75}], "agreement": {"margin": 0.03, "all methods but RPBE": {"on_each_member's_sign": {"agree": 2, "disagree": 0}, "on_each_pair's_order": {"agree": 1, "disagree": 0}}, "all methods": {"on_each_member's_sign": {"agree": 2, "disagree": 0}, "on_each_pair's_order": {"agree": 1, "disagree": 0}}, "rev-vdW-DF2 against r²SCAN+rVV10": {"on_each_member's_sign": {"agree": 2, "disagree": 0}, "on_each_pair's_order": {"agree": 1, "disagree": 0}, "mean_difference": 0.3, "mean_absolute_difference_as_percent_of_the_mean_size": 6.2, "mean_absolute_difference_in_changes_between_members_as_percent_of_their_mean_size": 53.3}, "RPBE against r²SCAN+rVV10": {"on_each_member's_sign": {"agree": 2, "disagree": 0}, "on_each_pair's_order": {"agree": 1, "disagree": 0}, "mean_difference": -1.13, "mean_absolute_difference_as_percent_of_the_mean_size": 23.3, "mean_absolute_difference_in_changes_between_members_as_percent_of_their_mean_size": 66.7}}}]}